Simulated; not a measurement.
{"formula": "KLiYF5", "space_group": "P2_1/c", "property": "point defect", "of": {"defect": "Y vacancy"}, "method": {"name": "r²SCAN supercell at one k-point, searched from several starting structures in PBEsol, corrected for its size, and set against HSE06's band edges", "program": "VASP 6.6.1, with our DFT code for the band edges and the permittivity, and pydefect 0.10.1 for the correction"}, "notes": ["Charges from +3 to −3 were calculated, in a supercell of 96 atoms whose images lie 10.6 Å apart. There, at one mean-value k-point, away from Γ, VASP relaxed 62 defect structures with PBEsol, and then, with r²SCAN, the best at each charge that the defect held. A relaxation stops, often at its first step in the second functional, once it is predicted to gain under 4 meV more in the first or 8 meV in the second, and that gain is counted. One that runs out of steps may have up to 50 meV left. The size correction (after Kumagai and Oba) uses a static permittivity of 6.5 to 6.7 by axis.", "Only the nearest neighbours are listed, so longer bonds may be left out.", "The remaining notes are on the crystal's structure and ground state.", "The gap of a halide in r²SCAN is typically 25 to 35% too narrow, by our tests."], "caution": "Some of these results are doubtful; see the notes after them.", "structure": {"cell": {"a": 6.447, "b": 11.697, "c": 6.269, "beta": 113.58}, "sites": [["K", "4e", 0.0551, 0.1508, 0.0408], ["Li", "4e", 0.4394, 0.745, 0.5391], ["Y", "4e", 0.3176, 0.5026, 0.18], ["F", "4e", 0.044, 0.5095, 0.8249], ["F", "4e", 0.276, 0.6966, 0.2218], ["F", "4e", 0.2908, 0.175, 0.7834], ["F", "4e", 0.3345, 0.5331, 0.549], ["F", "4e", 0.4619, 0.1058, 0.4627]], "relaxed_in": "r²SCAN", "starting_structure": "a measured one from the Crystallography Open Database"}, "values": {"stable_charges": null, "transition_levels": null, "formation_energy_with_fermi_level_at_valence_band_top_eV": null, "formation_energy_with_fermi_level_in_mid_gap_eV": null}, "ground_state": {"method": "r²SCAN", "program": "our DFT code", "energy_above_hull_meV_per_atom": 0, "magnetic_order": "none"}, "notes_on_the_results": {"notes": ["The band edges are HSE06's, by our DFT code, 9.6 eV apart. Aligned by the mean electrostatic potential, HSE06's valence-band top lies 1.06 eV below r²SCAN's, and its conduction-band bottom 0.31 eV above r²SCAN's, whose gap is 8.19 eV with the supercell's settings. Unless it is said below, a deep level stays put while those edges move, so its depth changes by that edge's shift.", "The defect's levels aren't settled, since at a charge of +1, 0, −1 and −2 a run didn't finish or didn't settle.", "The study goes on without counting those runs of the defect, so none of the numbers below is settled. As the Fermi level rises through the gap, the defect's charge goes from 0 to −2, then −3. (0/−2) isn't settled: it comes out 1.78 eV above the valence-band top and 7.78 eV below the conduction-band bottom, but would move towards the trapped hole's level by as much as that one is too deep, divided by its change of charge. The crossing (0/−3) doesn't depend on that, and lies 2.92 eV above the valence-band top. (−2/−3) lies 5.21 eV above the valence-band top and 4.35 eV below the conduction-band bottom: its hole traps itself on a pair of F that were 2.87 Å apart. That comes from the closed shell's own orbital, counted from the band edge, which avoids the self-interaction that spreads such a carrier. This level moves with that edge, so HSE06's shift is no part of its depth.", "At a charge of −3, its 8 nearest F (at first 2.20 to 2.32 Å away) move by 0.2 to 0.7 Å outwards. At a charge of 0, with one unpaired electron and 96% of the atoms' spin on two F, one F atom nearby moves 1.6 Å, and then has 2 F at 1.68 to 1.72 Å, while one other F atom moves 1.3 Å. At a charge of −2 the defect has the trapped hole. It is shared by two F, which close from 2.87 to 2.01 Å and hold 64% and 30% of its orbital.", "Formation energy, not settled: −0.55 eV with the Fermi level in mid-gap (5.45 eV at the valence-band top and −14.47 eV at the conduction-band bottom), under the conditions of growth that favour the defect most, with a chemical potential, counted from the element at 0 K, of −14.87 eV for Y, in equilibrium with F₂ gas at 1000 K and 1 bar, solid LiF from the Materials Project and solid K₂YF₅ from the Materials Project. Under the conditions that favour it least, it costs 14.87 eV more. Where the energy is below zero, the defect would form until it had moved the Fermi level.", "At a charge of −2 the defect can capture an electron from the conduction-band bottom, which frees 4.35 eV. Its luminescence isn't settled, since its levels aren't, so these numbers are only for information. The atoms then move, by 4.4 amu^½ Å in mass-weighted distance, and give 2.46 eV to phonons, so the emission peaks at 1.89 eV. Of that relaxation, 0.49 eV is the correction for the cell's size, mostly for the ions' polarisation beyond it. The motion and its forces are only those within the cell. By the forces that set off that motion, the phonons' mean energy is 54 meV, and so the Huang–Rhys factor is 46. That makes the band 0.86 eV wide at half its height in the cold, and 0.97 eV at 300 K. The two states' parabolas cross 0.36 eV up, which is the classical barrier to capture without light. Any error in HSE06's gap passes into these energies.", "At a charge of +3, +2, +1, 0, −1 and −2 at least one starting structure didn't settle, or rearranged the whole cell, and is left out. At a charge of −1 or above, the vacancy's holes can bond the anions around it in many ways. So further starting structures brought those anions together, or moved one towards the empty site. The most promising new structures, if any, were also relaxed in r²SCAN, and count where it finds them clearly lower. A still lower one isn't ruled out. At a charge of +1, r²SCAN's own state would be stable. It is left out, since this method can't put a further hole's energy on the same footing as the trapped first one's, so the defect may well turn positive.", "These further numbers aren't settled. A state at a charge of +1 isn't counted, since this method can't put a further, loosely held hole on the same footing as the trapped first one. If it is counted, then by r²SCAN's own states, at +1, 0, −1, −2 and −3, without the trapped one, (+1/0) lies 0.47 eV above the valence-band top."], "on_the_method": {"known_error": "This sort of defect wasn't checked systematically, but donors' levels deeper than 0.1 eV were 0.4 eV from measured ones on average, and anion vacancies' 0.6 eV; formation energies were 0.5 eV off for Schottky and Frenkel pairs, nearly all in halides, and a like calculation of neutral oxygen vacancies was 0.8 eV off."}}, "run_times": {"this_property": ["Our DFT code, r²SCAN single point (32 atoms, 24 k-points): 24 s on 4 vCPUs (Intel Xeon).", "Our DFT code, HSE06 single point with band energies (32 atoms, 12 k-points, bands at 3 k-points): 2.0 min on 16 vCPUs (Intel Xeon).", "Our DFT code, r²SCAN single point with band energies (32 atoms, 48 k-points, bands at 4 k-points): 14 s on 16 vCPUs (Intel Xeon).", "Our DFT code, r²SCAN DFPT Γ-point phonons, permittivity and Born charges with their ground state (32 atoms, 24 k-points, further k-points of its own for the field's response): 87 s on 16 vCPUs (AMD EPYC).", "pydefect, finite-size charge corrections, 40 runs: 1 to 4 s each on 4 vCPUs, summing to 80 s.", "Its runs, timed or not, include those on the perfect crystal, and any on an element, but not those behind its hull of competing phases."]}}